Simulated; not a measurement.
{"formula": "Li2VTeO6", "space_group": "Pnn2", "property": "electric field gradients and quadrupole couplings", "method": {"name": "r²SCAN", "program": "dft", "known_error": "In our tests on 74 crystals, none a known magnet or with a U, 83 quadrupole couplings lay typically 10% from the measured ones, but small ones can be far off, and in four salts with nearly degenerate d orbitals Fe's Mössbauer splittings were mostly 1.6 to 3 times too large."}, "notes": ["The gradients are for atoms at rest. Vzz is the tensor's principal value of largest size. A coupling is the size of eQVzz/h, for the isotope's tabulated quadrupole moment Q (Stone, IAEA, INDC(NDS)-0833, 2021). A site's number counts its element's sites in the structure's order.", "Spin–orbit coupling is left out, which can move the gradients at and beside Te. In our tests it moved some heavy elements' by next to nothing, and Bi's in Bi₂Se₃ by over half.", "The gradients are those of the magnetic state, whose order, uneven filling of the orbitals or slight distortion can give a site a gradient or an asymmetry that the structure's symmetry forbids. Where it makes a site's atoms differ, the largest is given. An NQR line leaves out the hyperfine field of that order, which would split it.", "The remaining notes are on the crystal's structure and ground state.", "r²SCAN can choose the wrong magnetic order, or give one to a crystal that really has none."], "caution": "The crystal's structure or ground state is in some doubt; see the notes after the results.", "values": {"sites": {"Li1": {"Vzz_1e21_V_per_m2": -0.127, "asymmetry": 0.32, "isotope": "7Li", "quadrupole_coupling_size_MHz": 0.123, "highest_NQR_line_MHz": 0.062}, "Li2": {"Vzz_1e21_V_per_m2": -0.129, "asymmetry": 0.4, "isotope": "7Li", "quadrupole_coupling_size_MHz": 0.125, "highest_NQR_line_MHz": 0.064}, "V": {"Vzz_1e21_V_per_m2": 10.2, "asymmetry": 0.12, "Vzz_axis": "at 41° to its shortest bond (to O)", "isotope": "51V", "quadrupole_coupling_size_MHz": 12.8, "highest_NQR_line_MHz": 2.75}, "Te": {"Vzz_1e21_V_per_m2": -4.18, "asymmetry": 0.23}, "O1": {"Vzz_1e21_V_per_m2": 8.68, "asymmetry": 0.33, "isotope": "17O", "quadrupole_coupling_size_MHz": 5.37, "highest_NQR_line_MHz": 1.58}, "O2": {"Vzz_1e21_V_per_m2": 10.0, "asymmetry": 0.46, "isotope": "17O", "quadrupole_coupling_size_MHz": 6.22, "highest_NQR_line_MHz": 1.8}, "O3": {"Vzz_1e21_V_per_m2": 10.7, "asymmetry": 0.25, "isotope": "17O", "quadrupole_coupling_size_MHz": 6.62, "highest_NQR_line_MHz": 1.96}}}, "structure": {"cell": {"a": 4.862, "b": 5.075, "c": 8.238}, "sites": [["Li", "2a", 0, 0, 0], ["Li", "2b", 0, 0.5, 0.3892], ["V", "2a", 0, 0, 0.5968], ["Te", "2b", 0, 0.5, 0.7866], ["O", "4c", 0.2016, 0.3286, 0.6119], ["O", "4c", 0.201, 0.8244, 0.7734], ["O", "4c", 0.2462, 0.3513, 0.946]], "relaxed_in": "r²SCAN", "starting_structure": "a calculated one from the Open Quantum Materials Database"}, "ground_state": {"method": "r²SCAN", "program": "dft", "energy_above_hull_meV_per_atom": 51, "magnetic_order": "antiferromagnetic"}, "notes_on_the_results": {"notes": ["Among the atoms of V, Vzz lies along 2 different directions.", "By Löwdin's projections, V's d orbitals hold 3.14 electrons, and dxy + dx²−y² − (dxz + dyz)/2 − dz² is +0.61, with z along the axis of Vzz. These counts move charge from anions to cations, so they compare only between sites with like neighbours, and to about 0.03 electron. A positive imbalance makes Vzz more positive, but uneven p orbitals, which aren't counted, often outweigh it.", "The remaining notes are on the crystal's structure and ground state.", "Another structure of this formula, one built by analogy with a form of Li₂TiTeO₆, in space group Pc, lies 12 meV per atom below the crystal.", "Without a U, the gap in r²SCAN of a compound with moments on an open d shell can be several times too narrow."]}, "run_times": {"this_property": ["r²SCAN single point with electric field gradients (40 atoms, 200 k-points, spin-polarised): 96 s on 16 vCPUs (Intel Xeon).", "r²SCAN single point (40 atoms, 200 k-points, spin-polarised): 3.0 min on 16 vCPUs (Intel Xeon).", "Together these used 74 vCPU-minutes."]}}